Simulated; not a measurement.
{"title": "On BaF₂(111), one Ba atom takes 1 H in exchange for the surface's halide", "sort": "ligand exchange", "process": "A model of a step in thermal atomic layer etching. Materials and reagents are varied systematically, so this pair needn't be a known or workable etch.", "surface": "BaF₂(111). The reacting atom is one of the top Ba atoms, chosen for its low coordination. It starts with 7 F as neighbours, of which no F is terminal.", "notation": "Each energy is that of its equation's right side less the left, so it's negative where energy is released. What isn't in square brackets is a gas.", "series": [{"series": "On fluorides and fluorinated surfaces, a metal atom takes 1 H in exchange for the surface's halide", "what_changes": "the surface", "here": "BaF₂(111)"}, {"series": "On the (111) face of a fluorite difluoride, a metal atom takes 1 H in exchange for the surface's halide", "what_changes": "the compound", "here": "BaF₂"}, {"series": "On BaF₂(111), one Ba atom takes 1 of an anionic ligand in exchange for the surface's halide", "what_changes": "the ligand", "here": "H"}, {"series": "On BaF₂(111), one Ba atom takes one H after another", "what_changes": "their number", "here": 1}], "method": {"slab": "The slab was cut from the crystal, at r²SCAN+rVV10's lattice, as a stoichiometric and nonpolar one whose ending the learned potential PET-MAD chose. Both its sides were relaxed in r²SCAN+rVV10 before its lowest atoms were held. For this record DFT relaxed all but the 18 held atoms of the slab's 81 (Ba₂₇F₅₄), in a periodic cell of 13.07 by 13.07 Å at 60° (1.48 nm²) that is 27.5 Å high.", "dft": "Plane-wave PAW DFT in our DFT code, with a cutoff of 570 eV (around which the plane waves fade out), the Γ point alone, Gaussian smearing of 0.02 eV and a dipole correction. Each gas is one molecule in a box, at the same cutoff. Structures were converged on r²SCAN+rVV10's own forces, to 0.03 eV/Å unless a doubt says otherwise, by our optimiser, in which a learned potential only chooses the next point. Each energy is then a single point with a search for lower electronic states, magnetic ones included. The values in HSE06-D3(BJ), rev-vdW-DF2, RPBE and ωB97M-V are such single points on r²SCAN+rVV10's structures, and not those methods' own minima or saddles. RPBE has no dispersion term, so can put a state that dispersion binds, as it does a large adsorbed molecule, far too high.", "search": "Each changed surface was searched with the potential PET-MAD-S 1.6, learned from r²SCAN without spin, with D3(BJ) added, in 144 to 480 relaxations from random starts, short hot dynamics, ligands placed anew and hops of anions. Only forms in which every ligand is whole and bonded to the reacting atom, and no other metal atom has moved by over 1.6 Å, were counted. Those counts include a deeper search, from new starts and with more moves of anions, for the surface without its Ba atom and 2 F. The vacancy was also searched without the limit on moves, which gained 0.1 eV at most. Molecules' shapes and spins were searched with the learned potential OrbMol-v2. DFT relaxed the lowest one or few of each, and its own lowest is given. A lower form may exist.", "crystal": "The bulk crystal is BaF₂ in the space group Fm-3m, relaxed in r²SCAN+rVV10, with a 6×6×6 mesh of k-points."}, "known_errors": ["This sort missed our check against the temperatures at which chlorosilanes and TiCl₄ begin to etch fluoride powders, which tests only an order. Over 17 cases, the energy of an atom's whole removal from one flat face in r²SCAN+rVV10 put 28 of 38 like pairs (74%) in the measured order, where the mark was 75% and chance gives 50%. Those cases rest on seven slabs, and no other ligand or sort of surface was tested.", "A search with twice the effort and another seed led DFT to a form of one of the changed surfaces over 0.1 eV lower in 11 of 46 repeated cases (by up to 1.33 eV). Those repeats were made without any deeper search. On halides, slabs with 1.5 to 2.1 times the atoms changed 12 cases' energies by 0.076 eV on average (2.1% of their mean size), and by at most 0.22. VASP, on the same structures and where it found the same total moments, changed 26 cases' energies by 0.035 eV on average (1.3% of their mean size), and by at most 0.18. A finer k-mesh changed 24 cases' energies by 0.007 eV on average (0.2% of their mean size), and by at most 0.08.", "With two or more ligands on the atom, one search alone can miss a far lower form. ", "Molecules and crystals passed our check of the changes between like cases, against measured or tabulated enthalpies, which include the vibrations that these energies lack. r²SCAN+rVV10's mean errors, with their shares of the enthalpies' mean size, were 0.17 eV (5%) for 19 sublimations of halides, 0.10 eV (9%) for 13 gaseous dimers and adducts, 0.31 eV (33%) for 9 gas reactions that each exchange two to four F for Cl (half of it from InF₃ alone) and 0.33 eV (35%) for 4 reactions that form gaseous acetylacetonates. In the first two groups its values mostly lie above the enthalpies. On r²SCAN+rVV10's structures the four shares were 4, 8, 50 and 52% in HSE06-D3(BJ); 11, 10, 39 and 46% in rev-vdW-DF2; 43, 42, 41 and 53% in RPBE; 4, 5, 35 and 24% in ωB97M-V.", "Energies are electronic ones, extrapolated to no smearing, with no zero-point, thermal or entropy terms and no spin–orbit coupling. They hold for this slab and coverage, and the slab's size wasn't varied for this case.", "These are differences between minima. No barrier was calculated, nor any decomposition of the ligands, and each gas is the one written molecule, though some would condense or form larger ones."], "values": [{"quantity": "energy to take up the last ligand from its acid", "definition": "[the starting surface] + H₂ → [the surface with 1 H on its Ba atom and 1 F fewer] + HF", "eV": {"r²SCAN+rVV10": 2.51, "HSE06-D3(BJ)": 2.29, "rev-vdW-DF2": 2.45, "RPBE": 2.31, "ωB97M-V": 2.38}, "agreement": "The 4 methods with dispersion agree on the sign, and span 0.22 eV, or 9% of r²SCAN+rVV10's value. RPBE, without dispersion, has the same sign as r²SCAN+rVV10."}, {"quantity": "energy for the atom to leave with its ligands", "definition": "[the surface with 1 H on its Ba atom and 1 F fewer] → [the surface without its Ba atom and 2 F] + BaHF", "eV": {"r²SCAN+rVV10": 5.87, "HSE06-D3(BJ)": 5.8, "rev-vdW-DF2": 5.41, "RPBE": 4.26, "ωB97M-V": 6.08}, "agreement": "The 4 methods with dispersion agree on the sign, and span 0.67 eV, or 11% of r²SCAN+rVV10's value. RPBE, without dispersion, has the same sign as r²SCAN+rVV10."}, {"quantity": "energy for the atom to leave as its plain halide", "definition": "[the starting surface] → [the surface without its Ba atom and 2 F] + BaF₂", "eV": {"r²SCAN+rVV10": 5.99, "HSE06-D3(BJ)": 5.87, "rev-vdW-DF2": 5.5, "RPBE": 4.29, "ωB97M-V": 6.19}, "agreement": "The 4 methods with dispersion agree on the sign, and span 0.69 eV, or 12% of r²SCAN+rVV10's value. RPBE, without dispersion, has the same sign as r²SCAN+rVV10."}, {"quantity": "energy of the whole removal from this site", "definition": "[the starting surface] + H₂ → [the surface without its Ba atom and 2 F] + BaHF + HF", "eV": {"r²SCAN+rVV10": 8.38, "HSE06-D3(BJ)": 8.09, "rev-vdW-DF2": 7.86, "RPBE": 6.57, "ωB97M-V": 8.46}, "agreement": "The 4 methods with dispersion agree on the sign, and span 0.60 eV, or 7% of r²SCAN+rVV10's value. RPBE, without dispersion, has the same sign as r²SCAN+rVV10."}, {"quantity": "energy of the whole removal from the bulk crystal", "definition": "[one Ba atom's share of the bulk crystal] + H₂ → BaHF + HF", "eV": {"r²SCAN+rVV10": 6.44, "HSE06-D3(BJ)": 6.24, "rev-vdW-DF2": 6.04, "RPBE": 5.06, "ωB97M-V": 6.42}, "agreement": "The 4 methods with dispersion agree on the sign, and span 0.40 eV, or 6% of r²SCAN+rVV10's value. RPBE, without dispersion, has the same sign as r²SCAN+rVV10."}, {"quantity": "energy to take up the last ligand from another reagent", "definition": "[the starting surface] + SiH₄ → [the surface with 1 H on its Ba atom and 1 F fewer] + SiH₃F", "eV": {"r²SCAN+rVV10": 1.35, "HSE06-D3(BJ)": 1.29, "rev-vdW-DF2": 1.35, "RPBE": 1.34, "ωB97M-V": 1.28}, "agreement": "The 4 methods with dispersion agree on the sign, and span 0.07 eV, or 5% of r²SCAN+rVV10's value. RPBE, without dispersion, has the same sign as r²SCAN+rVV10."}, {"quantity": "energy of the whole removal from this site by that reagent", "definition": "[the starting surface] + SiH₄ → [the surface without its Ba atom and 2 F] + BaHF + SiH₃F", "eV": {"r²SCAN+rVV10": 7.22, "HSE06-D3(BJ)": 7.09, "rev-vdW-DF2": 6.75, "RPBE": 5.6, "ωB97M-V": 7.36}, "agreement": "The 4 methods with dispersion agree on the sign, and span 0.61 eV, or 8% of r²SCAN+rVV10's value. RPBE, without dispersion, has the same sign as r²SCAN+rVV10."}], "states": {"about": "All of these are r²SCAN+rVV10's, unless a key names another method. An atom's number is its place in the cell, and a bonded neighbour is any atom within about 1.3 times the sum of the covalent radii. A slab's gap and edges are those of the whole thin slab at its k-points, surface states and underside included, so they aren't the material's own. Where a molecule has no bound empty level, its LUMO is a state of its box. The dipole is the whole cell's, and is positive where its positive end is on top. Numbers differ from state to state. Positions are those of the reacting atom, its ligands and their bonded neighbours, or of the atoms around a vacancy, with the vacuum along +z.", "each": [{"state": "the starting surface", "formula": "Ba₂₇F₅₄", "bonded_neighbours_Å": {"Ba26": "F46 2.64, F64 2.64, F66 2.64, F72 2.64, F37 2.67, F51 2.67, F59 2.68"}, "bonds_that_tie_it_to_the_surface_Å": {"Ba26": [2.64, 2.64, 2.64, 2.64, 2.67, 2.67, 2.68]}, "bader_charges_e": {"Ba26": 1.72}, "gap_eV": {"r²SCAN+rVV10": 6.94, "HSE06-D3(BJ)": 7.97}, "band_edges_from_the_vacuum_eV": {"r²SCAN+rVV10": {"highest_filled": -7.68, "lowest_empty": -0.74}, "HSE06-D3(BJ)": {"highest_filled": -8.71, "lowest_empty": -0.74}}, "dipole_e_Å": 0.0, "positions_Å": "Ba26 4.36 7.55 13.90; F37 2.18 8.80 12.99; F46 4.36 7.55 11.26; F51 6.54 8.80 12.99; F59 4.36 5.03 12.99; F64 4.36 10.06 14.69; F66 2.18 6.29 14.70; F72 6.53 6.29 14.69"}, {"state": "the surface with 1 H on its Ba atom and 1 F fewer", "formula": "Ba₂₇HF₅₃", "other_starts_relaxed_by_dft_lie_higher_by_eV": [0.11], "bonded_neighbours_Å": {"Ba26": "F65 2.63, F71 2.63, F46 2.64, F59 2.66, F37 2.67, F51 2.68, H81 2.73"}, "bonds_that_tie_it_to_the_surface_Å": {"Ba26": [2.63, 2.63, 2.64, 2.66, 2.67, 2.68]}, "ligands'_bonds_to_metal_atoms_Å": ["H: H81–Ba24 2.73, H81–Ba26 2.73, H81–Ba27 2.73"], "rise_from_its_starting_place_Å": 0.0, "bader_charges_e": {"Ba26": 1.68, "H81": -0.76}, "gap_eV": {"r²SCAN+rVV10": 4.08, "HSE06-D3(BJ)": 4.57}, "band_edges_from_the_vacuum_eV": {"r²SCAN+rVV10": {"highest_filled": -4.89, "lowest_empty": -0.81}, "HSE06-D3(BJ)": {"highest_filled": -5.38, "lowest_empty": -0.81}}, "dipole_e_Å": -0.09, "positions_Å": "Ba24 2.15 11.34 13.90; Ba26 4.36 7.52 13.90; Ba27 6.56 11.34 13.90; F37 2.20 8.82 13.00; F46 4.36 7.54 11.26; F51 6.52 8.82 13.00; F59 4.36 5.02 12.98; F65 2.18 6.28 14.68; F71 6.54 6.28 14.68; H81 4.36 10.06 14.89"}, {"state": "H₂", "formula": "H₂", "bonded_neighbours_Å": {"H1": "H2 0.74"}, "bader_charges_e": {"H1": 0.0, "H2": 0.0}}, {"state": "HF", "formula": "HF", "bonded_neighbours_Å": {"H1": "F2 0.92"}, "bader_charges_e": {"H1": 0.72, "F2": -0.72}}, {"state": "the surface without its Ba atom and 2 F", "formula": "Ba₂₆F₅₂", "other_starts_relaxed_by_dft_lie_higher_by_eV": [0.3, 0.53], "bonded_neighbours_Å": {"F36": "Ba22 2.51, Ba24 2.61, Ba5 2.62", "F50": "Ba20 2.52, Ba26 2.61, Ba12 2.62", "F58": "Ba25 2.57, Ba19 2.57, Ba16 2.67", "F45": "Ba16 2.54, Ba5 2.54, Ba12 2.54", "F62": "Ba24 2.49, Ba26 2.49", "Ba22": "F36 2.51, F52 2.56, F28 2.57, F65 2.59, F43 2.64, F67 2.64", "Ba20": "F50 2.52, F52 2.55, F51 2.57, F64 2.59, F69 2.64, F67 2.64", "Ba25": "F56 2.52, F61 2.56, F58 2.57, F63 2.59, F66 2.63, F43 2.64"}, "gap_eV": {"r²SCAN+rVV10": 5.94, "HSE06-D3(BJ)": 6.9}, "dipole_e_Å": 0.22, "positions_Å": "Ba20 8.79 7.68 13.81; Ba22 13.00 7.68 13.81; Ba25 15.29 3.61 13.82; F36 15.06 8.87 12.99; F45 17.43 7.53 10.93; F50 6.73 8.87 12.99; F58 17.43 4.80 13.03; F62 17.43 10.73 15.13"}, {"state": "BaHF", "formula": "BaHF", "bonded_neighbours_Å": {"Ba1": "F3 2.18, H2 2.29"}, "bader_charges_e": {"Ba1": 1.54, "H2": -0.74, "F3": -0.8}, "homo_lumo_gap_eV": {"r²SCAN+rVV10": 3.07, "HSE06-D3(BJ)": 3.19}, "positions_Å": "Ba1 9.00 8.35 8.51; H2 8.78 6.68 6.96; F3 7.12 9.34 9.02"}, {"state": "BaF₂", "formula": "BaF₂", "bonded_neighbours_Å": {"Ba1": "F3 2.21, F2 2.21"}, "bader_charges_e": {"Ba1": 1.63, "F3": -0.81}}, {"state": "SiH₄", "formula": "SiH₄", "bonded_neighbours_Å": {"Si1": "H2 1.48, H4 1.48, H3 1.48, H5 1.48"}, "bader_charges_e": {"Si1": 2.77, "H5": -0.69}}, {"state": "SiH₃F", "formula": "SiH₃F", "bonded_neighbours_Å": {"Si1": "H3 1.48, H2 1.48, H4 1.48, F5 1.60"}, "bader_charges_e": {"Si1": 2.96, "H4": -0.7, "F5": -0.87}}]}, "run_times": ["r²SCAN+rVV10 relaxation in our DFT code, with the learned potential PET-MAD choosing the steps, 9 runs (78 to 81 atoms): 27 to 88 s each on 16 vCPUs (AMD EPYC, Intel Xeon).", "r²SCAN+rVV10 single point in our DFT code, with a search for lower electronic states, 9 runs (78 to 81 atoms): 38 to 84 s each on 16 vCPUs (AMD EPYC, Intel Xeon).", "search for low forms with the learned potential PET-MAD and D3(BJ), 5 runs (78 to 81 atoms): 840 to 1,252 s each on 16 vCPUs (AMD EPYC, Intel Xeon).", "search for low forms with the learned potential PET-MAD and D3(BJ) (81 atoms): 1,353 s on 32 vCPUs (AMD EPYC).", "rev-vdW-DF2 single point in our DFT code, with a search for lower electronic states, 4 runs (78 to 81 atoms): 28 to 44 s each on 16 vCPUs (AMD EPYC).", "RPBE single point in our DFT code, with a search for lower electronic states, 4 runs (78 to 81 atoms): 19 to 31 s each on 16 vCPUs (AMD EPYC).", "HSE06-D3(BJ) single point in our DFT code, with a search for lower electronic states, 2 runs (78 to 81 atoms): 11 to 14 s each on one H200.", "ωB97M-V single point in our DFT code, with a search for lower electronic states, 3 runs (78 to 81 atoms): 24 to 29 s each on one H200.", "HSE06-D3(BJ) single point in our DFT code, with a search for lower electronic states (81 atoms): 317 s on 16 vCPUs (AMD EPYC 9755).", "ωB97M-V single point in our DFT code, with a search for lower electronic states (81 atoms): 896 s on 16 vCPUs (AMD EPYC 9755).", "search for a molecule's low forms with the learned potential OrbMol-v2, 6 runs (2 to 5 atoms): 9 to 16 s each on 8 vCPUs (AMD EPYC).", "r²SCAN+rVV10 relaxation of a molecule in our DFT code, with the learned potential OrbMol-v2 choosing the steps, 6 runs (2 to 5 atoms): 10 to 37 s each on 16 vCPUs (AMD EPYC).", "r²SCAN+rVV10 single point of a molecule in our DFT code, with a search for lower electronic states, 6 runs (2 to 5 atoms): 32 to 86 s each on 8 vCPUs (AMD EPYC).", "rev-vdW-DF2 single point of a molecule in our DFT code, with a search for lower electronic states, 6 runs (2 to 5 atoms): 16 to 39 s each on 8 vCPUs (AMD EPYC).", "RPBE single point of a molecule in our DFT code, with a search for lower electronic states, 6 runs (2 to 5 atoms): 8 to 19 s each on 8 vCPUs (AMD EPYC).", "HSE06-D3(BJ) single point of a molecule in our DFT code, with a search for lower electronic states, 6 runs (2 to 5 atoms): 19 to 52 s each on 8 vCPUs (AMD EPYC).", "ωB97M-V single point of a molecule in our DFT code, with a search for lower electronic states, 6 runs (2 to 5 atoms): 58 to 215 s each on 8 vCPUs (AMD EPYC).", "HSE06-D3(BJ) single point in our DFT code, with a search for lower electronic states (78 atoms): 15 s on one H100.", "r²SCAN+rVV10 single point of the bulk crystal in our DFT code, with a search for lower electronic states (3 atoms): 4 s on 16 vCPUs (AMD EPYC).", "rev-vdW-DF2 single point of the bulk crystal in our DFT code, with a search for lower electronic states (3 atoms): 3 s on 16 vCPUs (AMD EPYC).", "RPBE single point of the bulk crystal in our DFT code, with a search for lower electronic states (3 atoms): 4 s on 16 vCPUs (AMD EPYC).", "HSE06-D3(BJ) single point of the bulk crystal in our DFT code, with a search for lower electronic states (3 atoms): 32 s on 16 vCPUs (AMD EPYC).", "ωB97M-V single point of the bulk crystal in our DFT code, with a search for lower electronic states (3 atoms): 19 s on one H200."]}